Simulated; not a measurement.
{"formula": "AsP5", "space_group": "Cm", "property": "surface energy and band edges", "of": {"face": "(2 0 -1)", "terminations": ["As, with P at 0.45 Å beneath it as cut", "P, with P at 0.43 Å and P at 1.10 Å beneath it as cut"]}, "method": {"name": "r²SCAN+rVV10 on a slab", "program": "dft"}, "notes": ["The cut breaks no bond between nearest neighbours.", "The slab's two sides differ, so its energy and stress are their means, and any pair of numbers is in the order of the terminations.", "The slab is bare and stoichiometric. A learned potential (PET-OMat) chose its cut."], "caution": "Some of these results are doubtful; see the notes after them.", "structure": {"cell": {"a": 10.765, "b": 3.351, "c": 8.118, "beta": 121.87}, "sites": [["As", "2a", 0, 0, 0], ["P", "2a", 0.0369, 0, 0.4886], ["P", "2a", 0.2589, 0, 0.1387], ["P", "2a", 0.4263, 0, 0.7675], ["P", "2a", 0.6025, 0, 0.701], ["P", "2a", 0.7919, 0, 0.3449]], "relaxed_in": "r²SCAN+rVV10", "starting_structure": "a calculated one from the Alexandria database", "slab": {"atoms": 24, "thickness_A": 21.3, "surface_cell": {"a": 3.35, "b": 7.18, "gamma": 76.5}}}, "values": {"mean_surface_energy_J_per_m2": null, "ionisation_energy_eV": null, "electron_affinity_eV": null}, "ground_state": {"method": "r²SCAN+rVV10", "program": "dft", "energy_above_hull_meV_per_atom": 30, "magnetic_order": "none"}, "notes_on_the_results": {"notes": ["As cut, the slab has an electric field inside, from a polar cut or from charge that passes between its sides, and it wasn't relaxed. Another termination of this face needn't have one. Such a field tilts a slab's levels, and makes its energy depend on its thickness. So its figures are unreliable, and none is given as a value.", "The remaining notes are on the crystal's structure and ground state.", "In r²SCAN+rVV10, a gap as narrow as this crystal's is often half the real one, or less."], "on_the_method": {"known_error": "None applies, since it gives no value."}}, "run_times": {"this_property": ["The learned potential PET-OMat, first guess at the structure, which DFT may not use (6 atoms): 13 s on 4 vCPUs (AMD EPYC).", "The learned potential PET-OMat, screening and relaxations of candidate slabs (at most 128 atoms, 13 faces): 2.9 min on 16 vCPUs (AMD EPYC).", "r²SCAN+rVV10 single point (24 atoms, 36 k-points, cell with vacuum): 18 s on 16 vCPUs (AMD EPYC).", "r²SCAN+rVV10 single point (6 atoms, 252 k-points): 14 s on 4 vCPUs (AMD EPYC).", "r²SCAN+rVV10 single point with band energies, 2 runs (6 atoms, bands at 1 k-point): 7 s (144 k-points) and 9 s (135 k-points) on 4 vCPUs (AMD EPYC).", "HSE06 single point with band energies (6 atoms, 135 k-points, bands at 6 k-points): 18 s on 16 vCPUs (AMD EPYC).", "Together these used 58 vCPU-minutes."]}}